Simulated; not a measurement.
{"formula": "ScPd8Cu2", "space_group": "C2/m", "property": "plasma frequency and Fermi velocity", "method": {"name": "r²SCAN", "program": "The DFT code and BoltzTraP2 26.3.1", "known_error": "In our tests on 28 metals, its plasma frequencies missed the measured ones by 13% in the median and were mostly too high, most of all in the magnets Fe and FeSn, at 1.7 and 2.6 times the measured."}, "notes": ["BoltzTraP2 interpolated the bands from 7676 irreducible k-points. The sums over the Fermi surface are at 300 K, without spin–orbit coupling. The plasma frequency is Drude's, unscreened. All electrons are taken to have one mean free path λ, which isn't calculated. Correlations that make electrons heavier are left out."], "values": {"plasma_frequency_eV": 3.67, "rms_fermi_velocity_1e5_m_per_s": 3.64, "resistivity_times_mean_free_path_1e-16_ohm_m2": 15.8, "lowest_plasma_frequency_eV": 3.05, "highest_plasma_frequency_eV": 4.01, "resistivity_times_mean_free_path_along_best_axis_1e-16_ohm_m2": 12.9, "resistivity_times_mean_free_path_along_worst_axis_1e-16_ohm_m2": 23.1}, "structure": {"cell": {"a": 13.814, "b": 3.945, "c": 6.193, "beta": 107.04}, "sites": [["Sc", "2a", 0, 0, 0], ["Pd", "4i", 0.0974, 0, 0.4622], ["Pd", "4i", 0.1828, 0, 0.9176], ["Pd", "4i", 0.358, 0, 0.8016], ["Pd", "4i", 0.4526, 0, 0.2713], ["Cu", "4i", 0.2727, 0, 0.3612]], "relaxed_in": "r²SCAN", "starting_structure": "a calculated one from the Alexandria database"}, "ground_state": {"method": "r²SCAN", "program": "dft", "energy_above_hull_meV_per_atom": 24, "magnetic_order": "none"}, "notes_on_the_results": {"notes": ["The plasma frequency is 4.01 eV at 31° from the normal to the ab plane, 3.86 along b and 3.05 at 10° from [10−1], with a root mean square of 3.67. On their own k-mesh, these sums have 0.57 states per eV and atom at the Fermi level.", "The resistivity times λ is 12.9 × 10⁻¹⁶ Ω m² along b, 14.5 at 27° from the normal to the ab plane and 23.1 at 6° from [10−1], with a harmonic mean of 15.8."]}, "run_times": {"this_property": ["r²SCAN single point with band energies, 22 runs (11 atoms, 336 k-points): from 15 s (bands at 128 k-points) to 39 s (bands at 320 k-points) on 16 vCPUs (AMD EPYC), summing to 9.1 min.", "BoltzTraP2, band interpolation and Boltzmann transport, 4 runs (11 atoms, 7 bands): from 7 s (128 irreducible k-points) to 55 s (2,799 irreducible k-points) on 4 vCPUs (AMD EPYC), summing to 79 s.", "BoltzTraP2, band interpolation and Boltzmann transport (11 atoms, 7 bands, 7,676 irreducible k-points): 2.2 min on 32 vCPUs (AMD EPYC).", "Together these used 3.7 vCPU-hours."]}}